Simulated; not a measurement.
{"series": "The residual resistivity of Ru (hcp) with Mg on sites of Ru", "what_changes": "their number", "about": "These values are gathered from the members' own records, and the series may have further members that aren't given here. A pair of members is compared in the methods that have both. The methods disagree on it if two put it in opposite orders, each by more than any stated margin, and it's otherwise too close to tell if one is within that margin. Signs are counted likewise. A percentage is null where the mean size is within the margin. Agreement between methods doesn't show that they're right.", "quantities": [{"quantity": "the residual resistivity, in µΩ·cm", "methods_and_checks": ["The Kubo–Greenwood formula on plane-wave DFT in VASP, with our own extrapolation from an added scattering rate η to none, in three random supercells of about 200 sites, with their atoms at rest after relaxations by a learned potential and then PBEsol. The cells' scatter leaves a value unsure by several per cent or more, in all the methods alike, so close members' order is unsure. We didn't calculate whether a crystal would hold so much disorder. We compared about 680 of our results with about 3 defects for each 100 sites, in PBEsol, with the dilute limit by another method and program, which they needn't match exactly. In hosts with ample carriers, about 530 defects with no spin gave a median of 0.99 times that limit, with four fifths between 0.78 and 1.22 times, and all between 0.3 and 2.5. Another 70 weak scatterers, whose limit is under 5 µΩ·cm, gave 0.8 to 2.3 times, and 34 that were run with spin 0.2 to 1.9. In semimetals and other hosts with few carriers, 46 gave 0.1 to 3.3 times. That leaves out the cases that we call unresolved and ten whose guests lay in another place, and no larger amount was compared. The functionals share these errors, so their spread is no bound on them. This method narrowly passed its lab check on crystals. r²SCAN (or PBEsol, for three with moments) was off by a factor of 1.32 on average, where our limit for passing is 1.35, against the measured residual resistivities of 21 crystals with 2 to 26% of vacancies or solutes. It gave 0.6 to 1.3 times the measured value, but 3.5 times for one nitride whose perfect crystal is unstable. It put in the right order all ten pairs that differ only in amount, and whose measured values differ by over 20%. None had interstitials or exchanged atoms, and none was of NiAl, TiN, Ru, Mo, Rh or Ir."], "members": [{"member": "3.1 for each 100 of all its sites", "r²SCAN": 19.2, "PBEsol": 18.9, "LDA": 19.0}, {"member": "6.2 for each 100 of all its sites", "r²SCAN": 37.5, "PBEsol": 37.3, "LDA": 37.2}, {"member": "12.0 for each 100 of all its sites", "r²SCAN": 66.0, "PBEsol": 65.4, "LDA": 64.8}], "agreement": {"margin": 2.0, "all methods": {"on_each_member's_sign": {"agree": 3, "disagree": 0}, "on_each_pair's_order": {"agree": 3, "disagree": 0}}, "PBEsol against r²SCAN": {"on_each_member's_sign": {"agree": 3, "disagree": 0}, "on_each_pair's_order": {"agree": 3, "disagree": 0}, "mean_difference": -0.367, "mean_absolute_difference_as_percent_of_the_mean_size": 0.9, "mean_absolute_difference_in_changes_between_members_as_percent_of_their_mean_size": 0.9}, "LDA against r²SCAN": {"on_each_member's_sign": {"agree": 3, "disagree": 0}, "on_each_pair's_order": {"agree": 3, "disagree": 0}, "mean_difference": -0.567, "mean_absolute_difference_as_percent_of_the_mean_size": 1.4, "mean_absolute_difference_in_changes_between_members_as_percent_of_their_mean_size": 2.1}}}]}